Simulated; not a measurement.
{"formula": "BaNiGe", "space_group": "P2_13", "property": "Bader charges", "method": {"name": "r²SCAN, with Bader's analysis of the density", "program": "our DFT code", "known_error": "In our tests on over 100 crystals, our DFT code's and VASP's mean charges of an element differed by 0.01 e in the median, and by about 0.3 e at most, in perchlorates, where our DFT code's match a calculation with all the electrons."}, "notes": ["A Bader charge is not an oxidation state: in a salt it's usually smaller, and in an alloy it also counts how the atoms share the space.", "Our own script averages the atoms' charges, and gives any maximum of the density on a bond between two like atoms of a non-metal or metalloid to those atoms.", "Electrons between the atoms, as in an electride, count as an atom's unless the density has a maximum there."], "values": {"mean_charges_e": {"Ba": 1.18, "Ni": -0.54, "Ge": -0.64}, "mean_basin_volumes_Å3": {"Ba": 27.0, "Ni": 18.8, "Ge": 24.9}}, "structure": {"cell": {"a": 6.565}, "sites": [["Ba", "4a", 0.1042, 0.1042, 0.1042], ["Ni", "4a", 0.8464, 0.8464, 0.8464], ["Ge", "4a", 0.4014, 0.4014, 0.4014]], "relaxed_in": "r²SCAN", "starting_structure": "a calculated one from the Open Quantum Materials Database"}, "ground_state": {"method": "r²SCAN", "program": "our DFT code", "energy_above_hull_meV_per_atom": 0, "magnetic_order": "none"}, "run_times": {"this_property": ["Our DFT code, r²SCAN single point with Bader charges (12 atoms, 432 k-points): 41 s on 4 vCPUs (AMD EPYC)."]}}